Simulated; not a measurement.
{"formula": "Zr0.5Mg0.5", "space_group": "P6_3/mmc", "property": "random alloy", "of": {"alloy": "Zr1-xMgx", "x": 0.5}, "method": {"name": "r²SCAN on a special quasirandom cell of 60 atoms, at 0 K and without the entropy of mixing", "program": "The DFT code, and icet 4.0 for the arrangement", "known_error": "In our tests on six alloys of two metals, the mixing energy missed the measured or fitted one by 17 meV per atom on average, and by 48 in Cu–Au."}, "notes": ["Neither end member was found to have moments, and the cell was calculated without spin.", "The distances are means over each shared site's 12 nearest atoms.", "The formation energy is relative to ω-Zr (lower in r²SCAN than its usual form) and hcp Mg."], "structure": {"cell": {"a": 3.185, "c": 5.152}, "sites": [[{"Zr": 0.5, "Mg": 0.5}, "2c", "1/3", "2/3", 0.25]], "relaxed_in": "r²SCAN", "starting_structure": "one between the relaxed Zr and Mg, both begun in the structure of Zr, which is a measured one from the Crystallography Open Database"}, "values": {"mixing_energy_meV_per_atom": 67.5, "interaction_parameter_eV_per_shared_site": 0.27, "formation_energy_eV_per_atom": 0.073, "density_g_per_cm3": 4.24, "volume_Å3_per_atom": 22.63, "volume_above_vegards_law_percent": -1.8, "mean_nearest_neighbour_distances_Å": {"Zr–Zr": 3.15, "Zr–Mg": 3.2, "Mg–Mg": 3.16}}, "ground_state": {"method": "r²SCAN", "program": "dft", "energy_above_hull_meV_per_atom": 96}, "notes_on_the_results": {"notes": ["Among measured and predicted phases the hull is of MgZr (P4/nmm), and lies 29 meV per atom below the end members in this structure, from which the mixing energy is taken.", "The mixing energy takes the end members on the cell's own k-points, and would be 67.4 meV per atom with them on their usual meshes. In our tests on small cells of metals, the k-points left errors of up to 4 meV per atom in the mixing energy.", "The structure is the supercell's average, in Zr's symmetry, and the atoms lie up to 0.24 Å from its sites. A learned potential took the relaxation's first steps, and DFT finished it.", "The crystal lies 96 meV per atom above another structure of this formula, one from OQMD in space group P4/nmm. That structure has a formation energy of −0.023 eV per atom and 23.0 Å³ per atom, and is listed with 4 atoms in its primitive cell. On its own mesh of k-points, that structure's gap is zero in r²SCAN."]}, "run_times": {"this_property": ["r²SCAN single point, 7 runs (2 atoms): from 2 s (245 k-points, spin-polarised) to 26 s (2,160 k-points) on 4 vCPUs, summing to 80 s.", "r²SCAN single point (60 atoms, 72 k-points): 8.8 min on 16 vCPUs (AMD EPYC).", "r²SCAN relaxation, 6 runs (2 atoms): from 3 s (1,008 k-points, 3 steps) to 39 s (5,200 k-points, 4 steps) on 4 vCPUs, summing to 94 s.", "r²SCAN relaxation (60 atoms, 48 k-points, 6 steps): 33 min on 16 vCPUs (AMD EPYC).", "r²SCAN single point with band energies, 2 runs (2 atoms, 1,152 k-points): 5 s (bands at 326 k-points) and 5 s (bands at 356 k-points) on 4 vCPUs (AMD EPYC).", "The learned potential PET-MAD, first guess at the structure, which DFT may not use (2 atoms): 10 s on 4 vCPUs (AMD EPYC).", "The learned potential PET-MAD, relaxations of the shaken end members, with the choice of their supercell (60 atoms): 28 s on 4 vCPUs (AMD EPYC).", "icet and the learned potential PET-MAD, search for a special quasirandom structure, and its relaxation to start DFT from (60 atoms): 46 s on 4 vCPUs (AMD EPYC).", "Together these used 12 vCPU-hours.", "Its runs, timed or not, include those on its pure end members."]}}